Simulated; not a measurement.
{"formula": "Rb4TeI7", "space_group": "C2/m", "property": "Bader charges", "method": {"name": "r²SCAN+rVV10, with Bader's analysis of the density", "program": "our DFT code", "known_error": "In our tests on over 100 crystals, our DFT code's and VASP's mean charges of an element differed by 0.01 e in the median, and by about 0.3 e at most, in perchlorates, where our DFT code's match a calculation with all the electrons."}, "notes": ["Sites are numbered by element in the order of the structure's list, and are given only where an element's atoms differ by 0.05 e or more.", "A Bader charge is not an oxidation state: in a salt it's usually smaller, and in an alloy it also counts how the atoms share the space.", "Our own script averages the atoms' charges, and gives any maximum of the density on a bond between two like atoms of a non-metal or metalloid to those atoms.", "Electrons between the atoms, as in an electride, count as an atom's unless the density has a maximum there.", "The values leave out spin–orbit coupling.", "The remaining notes are on the crystal's structure and ground state.", "Without a U, r²SCAN+rVV10 can turn an insulating oxide or halide with moments into a metal.", "r²SCAN+rVV10 can give a metal moments that are too large, or that the real one lacks, and can choose the wrong order."], "caution": "The crystal's structure or ground state is in some doubt; see the notes after the results.", "values": {"mean_charges_e": {"Rb": 0.84, "Te": 0.24, "I": -0.51}, "charges_of_unlike_sites_e": {"I1": -0.39, "I2": -0.52, "I3": -0.27, "I4": -0.81}, "mean_basin_volumes_Å3": {"Rb": 30.8, "Te": 40.2, "I": 54.2}}, "structure": {"cell": {"a": 18.495, "b": 6.105, "c": 11.962, "beta": 121.45}, "sites": [["Rb", "4i", 0.2836, 0, 0.6855], ["Rb", "4i", 0.4536, 0, 0.2679], ["Te", "2a", 0, 0, 0], ["I", "2b", 0, 0.5, 0], ["I", "4i", 0.069, 0, 0.2857], ["I", "4i", 0.2407, 0, 0.979], ["I", "4i", 0.3395, 0, 0.4274]], "relaxed_in": "r²SCAN+rVV10", "starting_structure": "a calculated one from the Alexandria database"}, "ground_state": {"method": "r²SCAN+rVV10", "program": "our DFT code", "energy_above_hull_meV_per_atom": 104, "magnetic_order": "antiferromagnetic", "kind_of_order_is_decided_in_this_method": false}, "notes_on_the_results": {"notes": ["The basins leave out 6% of the cell, where the density is under 0.001 electrons per bohr³.", "The remaining notes are on the crystal's structure and ground state.", "The magnetic order is undecided, since the lowest states are too close to rank with confidence."]}, "run_times": {"this_property": ["Our DFT code, r²SCAN+rVV10 single point with Bader charges (48 atoms, 48 k-points, spin-polarised): 19 min on 16 vCPUs (Intel Xeon)."]}}